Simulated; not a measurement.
{"formula": "PbBi6Te10", "space_group": "R-3m", "property": "band gap", "method": {"name": "HSE06, without phonons or spin–orbit coupling, but for the values that name the coupling", "program": "dft", "known_error": "In our tests on 56 compounds of Tl, Pb or Bi, HSE06 without spin–orbit coupling missed the measured gap by 0.5 eV on average, and was usually too wide."}, "notes": ["The change that spin–orbit coupling makes to the gap is from HSE06 made self-consistent with it.", "The gap with the coupling is the one to compare with measurement.", "In our tests on 16 gaps under 4 eV, HSE06 with the coupling was 0.2 eV narrower than measured on average, and it can be 1 eV narrower in an ionic crystal.", "Coordinates of k are in the reciprocal axes of the conventional cell.", "The remaining notes are on the crystal's structure and ground state.", "The ground state's band edges weren't searched for again with spin–orbit coupling, so its gap with that may be too wide. The ground state's two gaps alone don't show whether spin–orbit coupling has inverted the bands."], "caution": "Some of these results are doubtful; see the notes after them.", "structure": {"cell": {"a": 4.415, "c": 105.404}, "sites": [["Pb", "3a", 0, 0, 0], ["Bi", "6c", 0, 0, 0.2353], ["Bi", "6c", 0, 0, 0.2954], ["Bi", "6c", 0, 0, 0.47], ["Te", "6c", 0, 0, 0.054], ["Te", "6c", 0, 0, 0.1173], ["Te", "6c", 0, 0, 0.1806], ["Te", "6c", 0, 0, 0.3519], ["Te", "6c", 0, 0, 0.4153]], "relaxed_in": "r²SCAN+rVV10", "starting_structure": "a calculated one from the Materials Project"}, "values": {"band_gap_eV": 0.84, "gap_type": "direct", "valence_top_at": "zone-boundary point k = (0, 0, 1.5)", "conduction_bottom_at": "zone-boundary point k = (0, 0, 1.5)", "least_direct_gap_eV": 0.84, "band_gap_with_spin_orbit_eV": 0.1, "least_direct_gap_with_spin_orbit_eV": 0.1}, "ground_state": {"method": "r²SCAN+rVV10", "program": "dft", "energy_above_hull_meV_per_atom": 0, "band_gap_eV": 0.68, "band_gap_with_spin_orbit_eV": 0.09, "magnetic_order": "none"}, "notes_on_the_results": {"notes": ["In so narrow a gap the coupling may have inverted the bands, which this calculation doesn't check."]}, "run_times": {"this_property": ["HSE06 single point with band energies (17 atoms, 49 k-points, bands at 5 k-points): 61 s on 32 vCPUs (AMD EPYC).", "HSE06 single point with band energies (17 atoms, 16 k-points, bands at 4 k-points): 49 s on 16 vCPUs (AMD EPYC).", "HSE06+SOC single point with band energies, 5 runs (17 atoms, 16 k-points): from 8.2 min (bands at 1 k-point) to 20 min (bands at 6 k-points) on 8 vCPUs (AMD EPYC), summing to 77 min.", "Together these used 11 vCPU-hours."]}}